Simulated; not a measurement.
{"formula": "MgAg6Zn6", "space_group": "Immm", "property": "orbital make-up of the electronic states", "method": {"name": "r²SCAN, with Löwdin's projections of the states", "program": "our DFT code", "known_error": "In our tests on 61 crystals, our DFT code and VASP agreed within 0.05 eV on a centre and 1 point on a share nine times in ten, but another choice of orbitals often changes a share by 10 to 60% of itself, and typically moves a centre by 0.1 eV, or by 0.3 for an early metal's d and 0.7 for a metal's p."}, "notes": ["Our DFT code projects the states on free atoms' orbitals, made orthogonal by Löwdin's method, and our own script averages over energy, so counts and shares are approximate.", "A shell's centre is the mean energy of the middle 80% of its filled states, over all its element's atoms, and its marks are the means around their 10% and 90% points. Its count includes its share of the bonds, so a formally empty shell has one too.", "In our tests against measurement (in arXiv:1505.05245 and arXiv:2007.11150), r²SCAN put the d states of Zn and Cd 1.6 to 3.2 eV too high.", "Energies are from the Fermi level, and states are counted down to −12 eV, or −17 for Zn 3d. A shell may have gaps between its marks, so its centre is a mean and needn't be a level. Weight in a distant band can pull a mark far out, and the centre too.", "Densities of states are of both spins, and are converged to about 5%, except beside narrow peaks and in dips. Those at the Fermi level are averaged over about 0.1 eV, so beside a steep edge they take in its tail."], "caution": "Some of these results are doubtful; see the notes after them.", "values": {"filled_shells": {"Ag 4d": {"electrons_per_atom": 9.9, "centre_eV": -5.15, "lower_mark_eV": -6.4, "upper_mark_eV": -4.1}, "Zn 3d": {"electrons_per_atom": 10.0, "centre_eV": -7.79, "lower_mark_eV": -8.3, "upper_mark_eV": -7.0}}, "states_at_the_fermi_level_per_eV_per_atom": 0.27, "mean_states_per_eV_per_atom_in_ranges_from_the_fermi_level": {"−1.5 to 0 eV": 0.29, "−0.3 to 0 eV": 0.3, "0 to 0.3 eV": 0.24, "0 to 1.5 eV": 0.21}, "shares_at_the_fermi_level_percent": {"Ag 4d": 6, "Zn 3d": 1, "the rest": 93}, "states_at_the_fermi_level_per_eV_per_atom_of_its_element": {"Ag 4d": 0.034, "Zn 3d": 0.005}}, "structure": {"cell": {"a": 5.129, "b": 8.943, "c": 9.162}, "sites": [["Mg", "2a", 0, 0, 0], ["Ag", "4g", 0, 0.342, 0], ["Ag", "4h", 0, 0.3186, 0.5], ["Ag", "4i", 0, 0, 0.3484], ["Zn", "4j", 0.5, 0, 0.2345], ["Zn", "8k", 0.25, 0.25, 0.25]], "relaxed_in": "r²SCAN", "starting_structure": "a calculated one from the Alexandria database"}, "ground_state": {"method": "r²SCAN", "program": "our DFT code", "energy_above_hull_meV_per_atom": 8, "magnetic_order": "none"}, "notes_on_the_results": {"notes": ["Within 1.5 eV of the Fermi level the density of states, per eV and atom and averaged over about 0.1 eV, is highest (0.33) at −0.40 eV. Within 1.5 eV of the Fermi level it is lowest (0.15) at +0.55 eV.", "The rest of the states lies in shells that aren't named, such as most elements' outer s, or in no orbital, as between the atoms. At the Fermi level it is so large that the named shells are a poor description. Most metals' empty p shells aren't projected on, so their neighbours' counts and shares take in part of that weight."]}, "run_times": {"this_property": ["Our DFT code, r²SCAN single point with density of states (13 atoms, 8×8×8 k-mesh, 15×15×15 k-mesh for the density of states): 64 s on 16 vCPUs (AMD EPYC)."]}}